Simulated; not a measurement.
{"formula": "ScPd4Al3", "space_group": "R-3m", "property": "electric field gradients and quadrupole couplings", "method": {"name": "r²SCAN", "program": "our DFT code", "known_error": "In our tests on 74 crystals, 83 quadrupole couplings of various elements lay typically 10% from the measured ones, and within 25% four times in five, though small ones can be far off."}, "notes": ["The gradients are for atoms at rest. Vzz is the tensor's principal value of largest size. A coupling is the size of eQVzz/h, for the isotope's tabulated quadrupole moment Q (Stone, IAEA, INDC(NDS)-0833, 2021). A site's number counts its element's sites in the structure's order."], "caution": "Some of these results are doubtful; see the notes after them.", "values": {"sites": {"Sc": {"Vzz_1e21_V_per_m2": -0.26, "asymmetry": 0.0, "isotope": "45Sc", "quadrupole_coupling_size_MHz": 1.38, "highest_NQR_line_MHz": 0.295}, "Pd1": {"Vzz_1e21_V_per_m2": 3.43, "asymmetry": 0.0, "isotope": "105Pd", "quadrupole_coupling_size_MHz": 54.8, "highest_NQR_line_MHz": 16.4}, "Pd2": {"Vzz_1e21_V_per_m2": null}, "Al1": {"Vzz_1e21_V_per_m2": -0.48, "asymmetry": 0.0, "Vzz_axis": "along c (towards a neighbouring Pd)", "isotope": "27Al", "quadrupole_coupling_size_MHz": 1.69, "highest_NQR_line_MHz": 0.506}, "Al2": {"Vzz_1e21_V_per_m2": 0.27, "asymmetry": 0.0, "Vzz_axis": "along c (towards a neighbouring Pd)", "isotope": "27Al", "quadrupole_coupling_size_MHz": 0.959, "highest_NQR_line_MHz": 0.288}}}, "structure": {"cell": {"a": 4.396, "c": 21.665}, "sites": [["Sc", "3a", 0, 0, 0], ["Pd", "6c", 0, 0, 0.1282], ["Pd", "6c", 0, 0, 0.3814], ["Al", "3b", 0, 0, 0.5], ["Al", "6c", 0, 0, 0.2491]], "relaxed_in": "r²SCAN", "starting_structure": "a calculated one from the Alexandria database"}, "ground_state": {"method": "r²SCAN", "program": "our DFT code", "energy_above_hull_meV_per_atom": 29, "magnetic_order": "none"}, "notes_on_the_results": {"notes": ["In 10²¹ V/m², Vzz comes out as −0.22 (asymmetry 0.00) at Pd2. That isn't given as a value, since it changes much with the k-points.", "By Löwdin's projections, Al1's p orbital along the axis of Vzz holds 0.76 electrons, and the two across it 0.76 each on average; Al2's p orbital along the axis of Vzz holds 0.81 electrons, and the two across it 0.80 each on average. These counts move charge from anions to cations, so they compare only between sites with like neighbours, and to about 0.03 electron. In our tests an imbalance of under 0.2 electron followed the gradient poorly.", "The gradient at Pd1 is what is left of large parts that cancel. In our repeats of gradients over 0.3 × 10²¹ V/m² that passed our other checks, our DFT code's and VASP's sizes differed by over a quarter at 3 of 36 sites of Pd and 12 of 55 of Pt.", "At Sc and Pd1, a coarser mesh of k-points may change the gradient by up to a quarter, or by 0.04 × 10²¹ V/m² where it is small."]}, "run_times": {"this_property": ["Our DFT code, r²SCAN single point with electric field gradients, 2 runs (8 atoms): 9 s (1,728 k-points) and 14 s (4,000 k-points) on 16 vCPUs (AMD EPYC).", "Our DFT code, r²SCAN single point (8 atoms, 864 k-points): 18 s on 4 vCPUs (AMD EPYC).", "Together these used 7.3 vCPU-minutes."]}}